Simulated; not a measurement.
{"formula": "CaSnN2", "space_group": "R-3m", "property": "Seebeck coefficient against doping and temperature", "of": {"carriers": "holes"}, "method": {"name": "Boltzmann equation at a constant relaxation time, on HSE06's bands with spin–orbit coupling, as our own script fitted them to its levels and r²SCAN's", "program": "The DFT code and BoltzTraP2 26.3.1", "known_error": "In our only tests with gaps over 1 eV in r²SCAN, on three oxides and TiCoSb, whose gaps reach 2.2 eV, it fell short of all 14 measured coefficients, typically by a third."}, "notes": ["BoltzTraP2 interpolated the bands from 520 k-points that symmetry leaves distinct, and misses further points near the edges by about 2 meV.", "Each mass is that of one parabolic band with as many holes and the same conductivity or Seebeck coefficient.", "The values without an axis are for grains of all orientations side by side.", "While one sign of carrier conducts, the coefficient depends on how the relaxation time changes with energy, and not on its length. The second set of values has scattering in proportion to the density of states, which in doped crystals missed measurements by more, nearly always falling short, and sometimes had the wrong sign.", "Doping only moves the Fermi level in the static crystal's bands, which is crude at 10²¹ per cm³. Phonon drag and polarons are left out, and whether the crystal can be so doped or so heated isn't calculated.", "The remaining notes are on the crystal's structure and ground state.", "The gap in r²SCAN is typically 20 to 30% too narrow, by our tests."], "caution": "Some of these results are doubtful; see the notes after them.", "structure": {"cell": {"a": 3.308, "c": 16.536}, "sites": [["Ca", "3a", 0, 0, 0], ["Sn", "3b", 0, 0, 0.5], ["N", "6c", 0, 0, 0.2393]], "relaxed_in": "r²SCAN", "starting_structure": "a calculated one from the Alexandria database"}, "values": {"net_doping_per_cm3": [1e+18, 1e+19, 1e+20, 1e+21], "seebeck_coefficient_microvolt_per_K": {"300 K": [673, 475, 280, 116], "600 K": [770, 572, 375, 189], "900 K": [822, 624, 426, 234]}, "seebeck_coefficient_with_scattering_by_density_of_states_microvolt_per_K": {"300 K": [609, 411, 218, 59], "600 K": [702, 504, 307, 126], "900 K": [758, 560, 362, 173]}, "seebeck_coefficient_by_axis_microvolt_per_K": {"a": {"300 K": [671, 473, 278, 114], "600 K": [768, 570, 373, 188], "900 K": [821, 623, 425, 232]}, "c": {"300 K": [683, 485, 291, 125], "600 K": [779, 581, 383, 195], "900 K": [829, 631, 433, 239]}}, "conductivity_over_relaxation_time_1e18_per_ohm_m_s": {"300 K": [0.042, 0.42, 4.2, 38], "600 K": [0.036, 0.36, 3.5, 33], "900 K": [0.03, 0.3, 3.0, 28]}, "conductivity_over_relaxation_time_by_axis_1e18_per_ohm_m_s": {"a": {"300 K": [0.051, 0.51, 5.1, 46], "600 K": [0.043, 0.43, 4.2, 39], "900 K": [0.035, 0.35, 3.5, 33]}, "c": {"300 K": [0.023, 0.23, 2.3, 23], "600 K": [0.021, 0.21, 2.1, 20], "900 K": [0.018, 0.18, 1.8, 17]}}, "fermi_level_below_the_valence_band_top_eV": {"300 K": [-0.14, -0.08, -0.01, 0.08], "600 K": [-0.33, -0.22, -0.09, 0.04], "900 K": [-0.56, -0.38, -0.2, -0.01]}, "conductivity_mass_in_electron_masses": {"300 K": [0.67, 0.67, 0.68, 0.74], "600 K": [0.79, 0.79, 0.8, 0.86], "900 K": [0.95, 0.95, 0.95, 1.0]}, "seebeck_mass_in_electron_masses": {"300 K": [4.0, 4.0, 4.0, 4.3], "600 K": [4.3, 4.3, 4.3, 4.4], "900 K": [4.3, 4.3, 4.3, 4.3]}, "highest_power_factor_over_relaxation_time_1e10_W_per_m_K2_s": {"300 K": 52, "600 K": 120, "900 K": 150}, "doping_at_that_power_factor_per_cm3": {"300 K": 8e+20, "600 K": 1e+21, "900 K": 1e+21}, "seebeck_coefficient_at_that_power_factor_microvolt_per_K": {"300 K": 129, "600 K": 189, "900 K": 234}, "gap_of_these_bands_eV": 2.77}, "ground_state": {"method": "r²SCAN", "program": "dft", "energy_above_hull_meV_per_atom": 0, "magnetic_order": "none"}, "notes_on_the_results": {"notes": ["The bands are r²SCAN's, corrected by a fit to HSE06's own levels at 64 k-points. Near the edges the fit misses a point that is left out of it by about 6 meV, on average.", "The bands have a gap of 2.77 eV, against a gap of 2.16 eV in r²SCAN with spin–orbit coupling.", "Within 0.3 eV of their top, the valence bands have maxima at a point near k = (0, 0.12, 0.7) (6 valleys), at the zone-boundary point k = (0, 0, 1.5) (one valley, 0.06 eV lower) and at Γ (one valley, 0.06 eV lower). Here k is in the reciprocal axes of the conventional cell. Valleys with a barrier of under 15 meV between them count as one.", "The highest power factor is sought among the dopings of 10¹⁷ to 10²¹ per cm³ that give the coefficient the carriers' own sign, and leave the Fermi level within 0.5 eV of the gap. At 600 and 900 K it is still rising at one of those limits."]}, "run_times": {"this_property": ["r²SCAN+SOC single point with band energies, 4 runs (4 atoms, 196 k-points): from 9 s (bands at 16 k-points) to 19 s (bands at 98 k-points) on 4 vCPUs (Intel Xeon), summing to 53 s.", "r²SCAN+SOC single point with band energies, 2 runs (4 atoms, 196 k-points): 9 s (bands at 230 k-points) and 12 s (bands at 176 k-points) on 16 vCPUs (Intel Xeon).", "Gaussian-process model of a hybrid's correction to the bands, 3 runs: 2 s each on 4 vCPUs (AMD EPYC), summing to 6 s.", "HSE06+SOC single point with band energies, 2 runs (4 atoms, 108 k-points, light settings): 33 s (bands at 20 k-points) and 35 s (bands at 28 k-points) on 16 vCPUs (Intel Xeon).", "BoltzTraP2, band interpolation and Boltzmann transport (4 atoms, 6 bands, 520 irreducible k-points): 15 s on 4 vCPUs (AMD EPYC).", "BoltzTraP2, band interpolation and search for valleys (4 atoms, 6 bands, 520 irreducible k-points): 9 s on 4 vCPUs (AMD EPYC).", "Together these used 29 vCPU-minutes."]}}